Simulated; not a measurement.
{"formula": "Li3Mg2NbO6", "space_group": "Fddd", "property": "refractive index and optical absorption", "method": {"name": "r²SCAN by independent particles, moved to HSE06's gap, without excitons, local fields, phonons or spin–orbit coupling", "program": "dft", "known_error": "In our tests on 54 crystals with direct gaps over 1.2 eV, it missed the refractive index measured below the gap by 3% on average, while Abbe numbers were about a quarter too high, and absorption near the edge was often only half the measured."}, "notes": ["The onsets share the error of HSE06's gap. In our tests on 35 oxides of early transition metals to which it gave over 4 eV, HSE06's gap was always wider than the measured one, mostly an edge of absorption, by 1.0 eV on average.", "The remaining notes are on the crystal's structure and ground state.", "In a wide-gap oxide of Ti, V, Nb, Ta, Mo or W, the gap in r²SCAN is typically 0 to 15% below the measured edge of absorption, by our tests."], "values": {"refractive_index_at_long_wavelengths": 1.91, "electronic_permittivity": 3.64, "refractive_index_at_589_nm": 1.94, "refractive_index_at_589_nm_by_polarisation": {"along a": 1.94, "along b": 1.96, "along c": 1.94}, "birefringence_at_long_wavelengths": 0.02, "birefringence_at_589_nm": 0.02, "abbe_number": 35, "onset_of_direct_absorption_at_1_per_μm_eV": 5.55, "onset_above_band_gap_eV": 0.29, "onset_of_direct_absorption_at_10_per_μm_eV": 5.77, "direct_absorption_at_589_nm_per_μm": 0, "efficiency_of_an_ideal_solar_cell_0.5_μm_thick_by_direct_absorption_percent": 0.0}, "structure": {"origin_choice": 2, "cell": {"a": 5.792, "b": 8.802, "c": 17.392}, "sites": [["Li", "8a", 0.125, 0.125, 0.125], ["Li", "16g", 0.125, 0.125, 0.457], ["Mg", "16g", 0.125, 0.125, 0.2893], ["Nb", "8b", 0.125, 0.125, 0.625], ["O", "16f", 0.125, 0.3983, 0.125], ["O", "32h", 0.119, 0.3617, 0.9558]], "relaxed_in": "r²SCAN", "starting_structure": "a calculated one from the Open Quantum Materials Database"}, "ground_state": {"method": "r²SCAN", "program": "dft", "energy_above_hull_meV_per_atom": 0, "magnetic_order": "none"}, "notes_on_the_results": {"notes": ["Every transition is moved up by 1.07 eV, which makes the least direct gap 5.26 eV, as in HSE06. That is also its band gap.", "The transition across r²SCAN's least direct gap, at Γ, is forbidden or nearly so: its Kane energy 2|p|²/m is under 0.01 eV. The first transition at that point whose mean Kane energy is 1 eV or more lies 0.70 eV higher.", "Some polarisation reaches 1 per μm at 5.44 eV, and at 5.62 eV all of them do, a spread of 0.18 eV. By axis, it is first reached at 5.55 eV along a, 5.44 eV along b and 5.62 eV along c.", "Up to 12 eV, the mean ε₂, smoothed by 0.1 eV, has peaks of 6.2 at 6.7 eV and 7.0 at 10.0 eV."]}, "run_times": {"this_property": ["HSE06 single point with band energies (24 atoms, 32 k-points, bands at 2 k-points): 21 s on 16 vCPUs (Intel Xeon).", "r²SCAN single point with independent-particle optics (24 atoms, 96 k-points, 48-point k-mesh for the optics, 144 bands, k·p interpolation between the k-points): 72 s on 4 vCPUs (Intel Xeon).", "r²SCAN single point with independent-particle optics (24 atoms, 96 k-points, 1 k-point for the optics, 46 empty bands): 28 s on 4 vCPUs (Intel Xeon).", "Together these used 12 vCPU-minutes."]}}